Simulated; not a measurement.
{"formula": "SrIr4P3", "space_group": "P4/mmm", "property": "relaxed structure and formation energy", "method": {"name": "r²SCAN", "program": "our DFT code", "known_error": "On compounds other than oxides and halides in our tests, it missed measured formation enthalpies by 0.06 eV per atom and volumes by 1.6% on average. Its competing phases and elements may have used any of our builds. Put on one zero, their energies agreed within 0.13 meV per atom in nine of ten, but about one magnetic run in fifty ended in another state."}, "notes": ["A learned potential took the relaxation's first steps, and DFT finished it. No distortion of lower symmetry was looked for, except any that an order of spins or orbitals brings, so the crystal may be unstable against one.", "The values with spin–orbit coupling rest on a further run, with no atom moved. All the others leave it out. In our tests on six compounds, our DFT code and VASP differed by 0.01 eV per atom on average in the coupling's effect on the formation energy.", "The hull is built from a list of measured and predicted phases of these elements, in the same method. Most of those were relaxed by a learned potential and then loosely by DFT, which in a few left the potential's cell as it was.", "In our tests the cohesive energies of 22 transition metals missed by 0.4 eV per atom on average, and a compound carries its elements' errors in proportion.", "The states at the Fermi level are averaged over about 0.1 eV.", "A label such as P1 counts that element's sites, in the structure's order.", "The formation energy is relative to fcc Sr (ferromagnetic in r²SCAN, unlike the real metal; the moments lower that metal by about 8 meV per Sr atom), fcc Ir and black P (measured enthalpies usually start from red P or else from white P, which lies higher).", "Our list of phases has no other structure of this formula, so none was compared."], "values": {"formation_energy_eV_per_atom": -0.766, "energy_above_hull_meV_per_atom": 60, "cohesive_energy_eV_per_atom": 5.82, "band_gap_eV": 0.0, "states_at_fermi_level_per_eV_per_atom": 0.32, "unenhanced_sommerfeld_coefficient_mJ_per_K2_per_mol_of_atoms": 0.76, "density_g_per_cm3": 11.65, "volume_Å3_per_atom": 16.92, "magnetic_order": "none", "formation_energy_with_spin_orbit_eV_per_atom": -0.74, "band_gap_with_spin_orbit_eV": 0.0, "states_at_fermi_level_with_spin_orbit_per_eV_per_atom": 0.33, "dimensions_of_bonding": 3, "is_polar": false, "nearest_neighbours_Å": {"Ir–P": 2.32, "Sr–P": 3.26}, "neighbours": {"Sr": "8 P at 3.26 Å [SrP₈ cube]", "Ir": "4 P (2 at 2.32 and 2 at 2.44 Å) and 5 Ir (4 at 2.79 and 1 at 2.86 Å) [IrP₄ tetrahedron, angles 108 to 116°]", "P1": "8 Ir at 2.44 Å", "P2": "4 Ir at 2.32 Å and 4 Sr at 3.26 Å"}, "shortest_distances_of_other_pairs_Å": {"Sr–Ir": 3.52, "Sr–Sr": 3.95}, "lowest_mixture_of_other_formulas": [{"formula": "SrIr2P2", "space_group": "P3_221", "share_of_atoms": 0.625, "formation_energy_eV_per_atom": -1.037, "structure_is_from": "the Materials Project"}, {"formula": "Ir2P", "space_group": "Fm-3m", "share_of_atoms": 0.375, "formation_energy_eV_per_atom": -0.475, "structure_is_from": "the Materials Project"}], "energy_above_that_mixture_meV_per_atom": 60}, "structure": {"cell": {"a": 3.946, "c": 8.693}, "sites": [["Sr", "1a", 0, 0, 0], ["Ir", "4i", 0, 0.5, 0.3354], ["P", "1b", 0, 0, 0.5], ["P", "2h", 0.5, 0.5, 0.1943]], "relaxed_in": "r²SCAN", "before_relaxation": {"source": "a calculated one from the Alexandria database", "space_group": "P4/mmm", "cell": {"a": 3.983, "c": 8.666}, "sites": [["Sr", "1a", 0, 0, 0], ["Ir", "4i", 0, 0.5, 0.3337], ["P", "1b", 0, 0, 0.5], ["P", "2h", 0.5, 0.5, 0.1915]]}}, "notes_on_the_results": {"notes": ["Through its 8 P, Sr shares faces with 4 Sr, edges with 4 Sr and 8 Ir, and corners with 16 Ir. Through its 4 P, Ir shares edges with 2 Sr and 5 Ir, and corners with 4 Sr and 10 Ir (Ir–P–Ir 108 to 180°).", "No lower state came from starting with parallel spins."]}, "run_times": {"relaxation_and_ground_state": ["The learned potential PET-MAD, first guess at the structure, which DFT may not use (8 atoms): 16 s on 4 vCPUs (Intel Xeon).", "Our DFT code, r²SCAN single point, 5 runs (8 atoms): from 8 s (256 k-points, light settings) to 14 s (648 k-points) on 4 vCPUs (AMD EPYC), summing to 53 s.", "Our DFT code, r²SCAN relaxation (8 atoms, 294 k-points, 5 steps): 15 s on 4 vCPUs (AMD EPYC).", "Our DFT code, r²SCAN single point with band energies (8 atoms, 300 k-points, bands at 160 k-points): 17 s on 4 vCPUs (AMD EPYC).", "Our DFT code, r²SCAN single point with density of states (8 atoms, 128 k-points, 1,024-point k-mesh for the density of states): 14 s on 4 vCPUs (AMD EPYC).", "Our DFT code, r²SCAN+SOC single point with density of states (8 atoms, 128 k-points, 1,024-point k-mesh for the density of states): 19 s on 16 vCPUs (AMD EPYC).", "Together these used 13 vCPU-minutes."]}}